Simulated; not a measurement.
{"formula": "BaPdCr2O8", "space_group": "P-3", "property": "core-level shift in X-ray photoemission", "of": {"line": "Ba 3d", "reference": "barium, in space group 229"}, "method": {"name": "r²SCAN without spin–orbit coupling, with a core electron taken out of one atom in a supercell of 36 atoms, and the valence electrons relaxed (ΔSCF). Our own script subtracts the reference crystal's result", "program": "VASP 6.6.1, with our DFT code and pydefect 0.10.1 for a charged supercell's images", "known_error": "Our only tests on magnets were ten lines of Fe, Co, Ni, NiO, Co₃Sn₂S₂, CuBi₂O₄ and VN (to which r²SCAN gives moments), of which divalent Cu's lay 1.5 eV below the measured one, and the others from 0.7 below to 0.4 above, while in ionic oxides without moments most lines were about 1 eV too high."}, "notes": ["The hole leaves the supercell charged. The screening part includes a correction of +0.49 eV for its periodic images, with the electrons' permittivity of 4.6 to 5.6 that our DFT code gives in PBEsol+U.", "Counted from the valence band's top, as the known error's measurements of such crystals are too, a shift tells as much of that top as of the atom's charge. Counted from the Fermi level, as most spectra are, the line would lie higher by up to that top's real distance from the conduction band. The top is r²SCAN's, whose error differs between kinds of state, so a small shift between two crystals with unlike tops may be the functional's.", "A positive shift is a higher binding energy than the reference's. The initial-state part is from the level's depth in the ground state, and the screening part is positive where the hole is screened less well than in the reference. Satellites, vibrations and surfaces are left out.", "The level's depth is from the crystal's own cell, and the screening part from two runs of the supercell with the same settings, with the hole and without. There the hole's atom is a species of its own, and the others may have softer PAW files.", "The reference was calculated at its measured structure.", "The remaining notes are on the crystal's structure and ground state.", "r²SCAN can choose the wrong magnetic order, or give one to a crystal that really has none."], "caution": "The crystal's structure or ground state is in some doubt; see the notes after the results.", "structure": {"cell": {"a": 5.247, "c": 7.489}, "sites": [["Ba", "1a", 0, 0, 0], ["Pd", "1b", 0, 0, 0.5], ["Cr", "2d", "1/3", "2/3", 0.2526], ["O", "2d", "1/3", "2/3", 0.0343], ["O", "6g", 0.0697, 0.3399, 0.3181]], "relaxed_in": "r²SCAN", "starting_structure": "a calculated one from the Alexandria database"}, "values": {"binding_energy_from_the_valence_band_top_eV": 779.42, "binding_energy_shift_eV": -1.08, "initial_state_part_eV": -3.03, "screening_part_eV": 1.95, "counted_from": "the valence band's top", "reference_counted_from": "the Fermi level"}, "ground_state": {"method": "r²SCAN", "program": "our DFT code", "energy_above_hull_meV_per_atom": 40, "magnetic_order": "ferromagnetic", "kind_of_order_is_decided_in_this_method": false}, "notes_on_the_results": {"notes": ["The spins were started in the crystal's ferromagnetic order. The reference, barium, is calculated with no moments allowed, so any shift includes what the moments themselves do.", "The remaining notes are on the crystal's structure and ground state.", "The magnetic order is undecided, since the lowest states are too close to rank with confidence.", "The gap depends on the order: in r²SCAN and on the same k-points, another state, with opposed spins and no net moment, has a gap that is 0.06 eV wider.", "Without a U, the gap in r²SCAN of a compound with moments on an open d shell can be several times too narrow."]}, "run_times": {"this_property": ["Our DFT code, PBEsol+U DFPT permittivity and Born charges with their ground state (12 atoms, 192 k-points, further k-points of its own for the field's response, spin-polarised): 32 s on 16 vCPUs (AMD EPYC).", "pydefect, image-charge correction: 2 s on 4 vCPUs (AMD EPYC).", "Its runs, timed or not, include those on its reference."]}}